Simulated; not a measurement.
{"formula": "Sc4SbSe2S", "space_group": "P2/m", "property": "electric field gradients and quadrupole couplings", "method": {"name": "r²SCAN", "program": "dft", "known_error": "In our tests on 74 crystals, 83 quadrupole couplings of various elements lay typically 10% from the measured ones, and within 25% four times in five, though small ones can be far off."}, "notes": ["The gradients are for atoms at rest. Vzz is the tensor's principal value of largest size. A coupling is the size of eQVzz/h, for the isotope's tabulated quadrupole moment Q (Stone, IAEA, INDC(NDS)-0833, 2021). A site's number counts its element's sites in the structure's order.", "Spin–orbit coupling is left out, which can move the gradients at and beside Sb. In our tests it moved some heavy elements' by next to nothing, and Bi's in Bi₂Se₃ by over half."], "values": {"sites": {"Sc1": {"Vzz_1e21_V_per_m2": -1.57, "asymmetry": 0.09, "isotope": "45Sc", "quadrupole_coupling_size_MHz": 8.35, "highest_NQR_line_MHz": 1.79}, "Sc2": {"Vzz_1e21_V_per_m2": 1.69, "asymmetry": 0.07, "isotope": "45Sc", "quadrupole_coupling_size_MHz": 8.99, "highest_NQR_line_MHz": 1.92}, "Sb": {"Vzz_1e21_V_per_m2": 1.45, "asymmetry": 0.58, "Vzz_axis": "along b", "isotope": "121Sb", "quadrupole_coupling_size_MHz": 19.1, "highest_NQR_line_MHz": 5.41}, "Se1": {"Vzz_1e21_V_per_m2": 3.04, "asymmetry": 0.18}, "Se2": {"Vzz_1e21_V_per_m2": -2.6, "asymmetry": 0.14}, "S": {"Vzz_1e21_V_per_m2": -1.23, "asymmetry": 0.16, "isotope": "33S", "quadrupole_coupling_size_MHz": 2.06, "highest_NQR_line_MHz": 1.03}}}, "structure": {"cell": {"a": 6.759, "b": 3.879, "c": 6.789, "beta": 109.29}, "sites": [["Sc", "2m", 0.2365, 0, 0.7254], ["Sc", "2n", 0.2504, 0.5, 0.2725], ["Sb", "1a", 0, 0, 0], ["Se", "1e", 0.5, 0.5, 0], ["Se", "1g", 0.5, 0, 0.5], ["S", "1f", 0, 0.5, 0.5]], "relaxed_in": "r²SCAN", "starting_structure": "a calculated one from the Alexandria database"}, "ground_state": {"method": "r²SCAN", "program": "dft", "energy_above_hull_meV_per_atom": 82, "magnetic_order": "none"}, "notes_on_the_results": {"notes": ["By Löwdin's projections, Sb's p orbital along the axis of Vzz holds 1.35 electrons, and the two across it 1.38 each on average. These counts move charge from anions to cations, so they compare only between sites with like neighbours, and to about 0.03 electron. In our tests an imbalance of under 0.2 electron followed the gradient poorly.", "At Sc1, Sc2, Se1, Se2 and S, a coarser mesh of k-points may change the gradient by up to a quarter, or by 0.04 × 10²¹ V/m² where it is small."]}, "run_times": {"this_property": ["r²SCAN single point with electric field gradients, 2 runs (8 atoms): 19 s (1,024 k-points) and 24 s (2,448 k-points) on 16 vCPUs (AMD EPYC).", "r²SCAN single point (8 atoms, 540 k-points): 17 s on 16 vCPUs (AMD EPYC).", "Together these used 16 vCPU-minutes."]}}